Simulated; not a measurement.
{"material": "amorphous SiO₂/largely crystalline HfO₂ with an oxide layer of 50% Mg and 50% Tm, at 3.6×10¹⁴ cations/cm²", "family": "thinner and thicker dipole layers between amorphous silica and largely crystalline hafnia", "design": {"dopant": "Mg", "codopant": "Tm", "share": 50, "cations": 4}, "added_cations_1e14_per_cm2": {"Mg": 1.81, "Tm": 1.81}, "method": "Learned potentials made this structure. NEP89 quenched the two films, and PET-MAD relaxed them, and then, with every mass set to 25 u, melted the middle of the stack at 5000 K, held it at 3200 K for 4.5 ps, cooled it to 1400 K in 9 ps and then to 100 K, and relaxed it. r²SCAN in our DFT code at 500 eV (PAW, Γ point, dipole correction) then relaxed it for up to 12 steps, towards 0.12 eV/Å. Atoms tagged 0 stayed where the potentials put them, and those tagged 2 moved as one body. The undoped stacks' and crystalline oxides' values were calculated beforehand in our DFT code, with the same PAW files. A threshold shift is the vacuum step of a blank, which is the same stack with a layer of HfO₂, less this stack's. The learned potential is poor for open 4f shells, so it melted Lu in place of Tm, and only the DFT relaxation tells the two apart. There Tm is trivalent, with its 4f electrons held in the core, so their levels are left out of the gap. The blank's layer has as many cations as this one. What HSE06 adds to the blank is taken from a blank with eight. No cell was tested for whether bonds still join the silica to the hafnia.", "check_against_measurements": "At this dose the method failed its check. With La, Al and Y, mean shifts from the blank were 0.165 V off, where predicting no shift gives 0.166, though the three came out in the measured order. From the stack with no layer, which wasn't the check's zero, they were 0.05 V off. The measured values were interpolated or scaled from other doses, and the other elements and quantities are unchecked at this one. Measured with Mg alone, in other stacks: −0.2 V (Ritzenthaler et al., ICICDT 2015) and −0.5 V (Sato et al., VLSI Symposium 2008), both at unknown doses. No measured shift was compared for Tm.", "limits": "There is no silicon channel, gate metal or fixed charge, and the layer was put at the interface by hand. The potentials have no explicit long-range electrostatics. PET-MAD's energies favour large dipoles more than r²SCAN's do, so it probably exaggerates differences between layers. The slab's free faces can set its gap. The melt's height is fixed by an assumed volume for each oxide, which the added thickness mostly repeats.", "note": "This is one small glass. Its step scatters from glass to glass by 0.6 to 1.2 V, depending on the layer, so only the mean of many is a prediction. A state's shares are as our DFT code divides it among the atoms, and another division would give other shares.", "caution": "Some of these results are doubtful; see the notes after them.", "zero_of_the_shifts": "The blank only adds HfO₂ to HfO₂, which should shift nothing, yet its vacuum step lies 0.21 ± 0.05 V from that of the stack with no layer, for an unknown cause. So the zero of these shifts is unsure by about that much, and those from the blank were mostly more negative than the measured ones.", "threshold_shift_of_all_cells_V": {"mean": -0.26, "standard_error": 0.084, "cells": 127, "mean_from_the_stack_with_no_layer": -0.047}, "r2SCAN": {"vacuum_step_hafnia_less_silica_eV": -1.997, "slab_gap_eV": 4.178, "highest_filled_state_shares": {"O": 0.95, "Si": 0.01, "Hf": 0.04, "Tm": 0.0, "Mg": 0.0}, "lowest_empty_state_shares": {"O": 0.4, "Si": 0.0, "Hf": 0.6, "Tm": 0.0, "Mg": 0.0}, "threshold_shift_V": -0.478, "largest_force_left_eV_per_angstrom": 0.051, "dopants": {"Mg": {"effective_coordination_number": 3.87, "oxygen_bond_angstrom": 2.002, "share_of_its_oxygens_on_Si": 0.14, "share_of_its_oxygens_on_Hf": 0.86}, "Tm": {"effective_coordination_number": 5.13, "oxygen_bond_angstrom": 2.187, "share_of_its_oxygens_on_Si": 0.09, "share_of_its_oxygens_on_Hf": 0.91}}, "Si_O_Si_bridges": 44, "oxygens_on_one_Si": 8, "O_O_bonds": 0}, "structure_from_the_learned_potentials": {"cell_angstrom": [10.5, 10.5, 28.0], "elements": "O O O O O O Si Si Si O O O Si O Si Si Si Si O O O O O Si O O O Si O O Si O O O Si O O O Si O O Si O O O O O Si Si O Si O O O O O Si O O Si O Si O Si Si Si O O Si O O O O Hf Hf O Hf Hf O O Hf O O O Hf O O O O O O O Hf O Hf O O O O O Hf Hf O O O Hf Hf Hf O Hf O Hf O O O Hf O Hf O O O O O Hf O O O O O Hf O O Hf O Hf O O O Hf O O Hf Hf O Tm Mg O Mg O O O O Tm", "tags": "110011000000110100011000011101011011011011000001000010111000010101010111122221121222212121222121212221222112111121121212212111122212111111112212111111111", "positions_angstrom": [[0.199, 4.978, 12.379], [3.547, 5.301, 10.627], [2.245, 6.961, 6.136], [9.739, 0.756, 5.35], [1.422, 0.909, 11.182], [6.494, 10.432, 10.602], [4.377, 3.445, 6.918], [8.325, 4.834, 6.698], [2.793, 5.748, 7.065], [3.972, 4.904, 6.285], [1.731, 2.239, 8.988], [9.006, 8.667, 5.677], [6.33, 9.582, 13.902], [5.196, 9.291, 12.772], [6.05, 4.673, 8.926], [7.638, 0.515, 11.635], [5.438, 9.182, 6.754], [8.047, 7.608, 6.474], [8.058, 1.578, 7.12], [3.21, 2.76, 11.178], [4.189, 7.877, 10.65], [2.16, 9.079, 7.887], [0.265, 2.458, 6.926], [9.608, 6.411, 8.709], [4.755, 3.789, 8.478], [6.94, 3.848, 9.976], [5.668, 6.73, 12.562], [0.229, 10.293, 11.293], [3.973, 8.956, 6.079], [8.82, 6.884, 12.783], [6.451, 1.424, 6.998], [7.993, 4.614, 12.239], [2.929, 4.699, 12.991], [10.213, 9.863, 7.557], [9.292, 5.674, 11.871], [1.206, 3.677, 14.444], [1.187, 9.284, 5.479], [5.697, 6.137, 9.453], [3.793, 4.16, 11.731], [9.506, 5.06, 7.811], [9.41, 5.992, 10.274], [1.41, 5.017, 13.516], [5.422, 9.258, 8.397], [1.712, 4.614, 7.536], [3.032, 2.526, 6.804], [6.487, 8.022, 6.348], [5.645, 2.652, 6.286], [4.155, 6.525, 9.768], [9.346, 2.083, 6.26], [3.34, 6.514, 8.377], [2.411, 8.58, 6.351], [6.914, 4.845, 7.545], [7.343, 2.096, 11.886], [8.411, 7.38, 8.083], [0.487, 9.361, 10.013], [9.203, 0.378, 11.176], [2.58, 1.59, 10.255], [0.404, 7.352, 8.48], [8.251, 6.157, 5.761], [1.647, 2.975, 7.559], [6.047, 0.08, 6.194], [4.586, 7.886, 12.258], [5.942, 1.275, 8.531], [6.881, 3.593, 11.563], [10.173, 9.781, 5.936], [5.358, 0.069, 9.424], [8.738, 3.546, 5.776], [3.831, 0.552, 9.881], [0.667, 8.96, 8.501], [5.37, 3.9, 12.09], [3.152, 7.814, 12.994], [5.68, 0.049, 15.02], [9.028, 1.736, 18.282], [2.0, 4.412, 21.118], [8.997, 4.405, 21.124], [0.248, 0.27, 20.826], [0.253, 6.995, 22.219], [8.686, 5.349, 17.228], [9.053, 9.486, 19.059], [7.251, 5.521, 20.839], [7.13, 6.388, 13.911], [7.251, 0.272, 20.833], [5.502, 5.851, 22.65], [0.232, 2.992, 20.635], [3.749, 1.742, 22.219], [0.79, 1.81, 16.533], [1.998, 0.602, 22.636], [3.557, 3.936, 16.826], [5.496, 3.04, 22.604], [3.615, 1.375, 16.653], [2.008, 8.295, 22.582], [3.767, 8.244, 20.631], [0.244, 1.743, 22.218], [7.533, 10.278, 13.063], [3.758, 6.997, 22.219], [1.263, 6.402, 14.349], [9.003, 8.292, 22.596], [6.9, 6.363, 17.554], [2.004, 5.855, 22.642], [1.991, 3.042, 22.585], [5.503, 9.657, 21.115], [0.221, 8.316, 18.553], [8.999, 0.597, 22.644], [3.752, 0.272, 20.824], [5.508, 8.293, 22.594], [7.223, 2.758, 18.614], [5.298, 0.005, 16.941], [5.502, 4.406, 21.127], [5.416, 9.177, 18.855], [3.735, 2.677, 18.474], [2.026, 4.122, 18.993], [5.472, 5.088, 16.896], [5.494, 0.597, 22.642], [3.697, 9.286, 16.958], [5.589, 1.539, 18.306], [7.247, 1.743, 22.226], [7.299, 9.935, 17.06], [8.998, 9.656, 21.117], [1.954, 9.809, 15.119], [9.006, 5.85, 22.648], [3.757, 2.993, 20.638], [5.803, 5.37, 15.037], [3.755, 5.519, 20.834], [1.558, 8.385, 13.873], [4.139, 6.42, 17.606], [8.883, 4.196, 19.017], [8.796, 1.484, 15.341], [8.99, 3.04, 22.602], [7.245, 2.99, 20.641], [2.001, 9.661, 21.111], [0.04, 4.283, 17.024], [0.249, 5.518, 20.833], [3.584, 8.065, 18.524], [8.665, 5.223, 15.217], [1.994, 0.082, 16.988], [2.021, 1.599, 18.694], [2.004, 9.49, 18.929], [0.137, 9.585, 16.956], [0.386, 2.857, 18.452], [5.453, 4.04, 18.945], [0.247, 8.242, 20.633], [7.255, 6.997, 22.226], [9.051, 0.348, 16.84], [7.257, 8.241, 20.636], [7.375, 8.252, 18.444], [2.324, 5.395, 17.523], [6.89, 8.215, 14.602], [2.476, 2.746, 15.617], [9.322, 7.089, 17.928], [0.456, 9.378, 12.596], [7.207, 3.79, 16.96], [1.745, 7.06, 18.23], [9.765, 3.308, 15.188]]}, "structure_after_r2SCAN": {"cell_angstrom": [10.5, 10.5, 28.0], "elements": "O O O O O O Si Si Si O O O Si O Si Si Si Si O O O O O Si O O O Si O O Si O O O Si O O O Si O O Si O O O O O Si Si O Si O O O O O Si O O Si O Si O Si Si Si O O Si O O O O Hf Hf O Hf Hf O O Hf O O O Hf O O O O O O O Hf O Hf O O O O O Hf Hf O O O Hf Hf Hf O Hf O Hf O O O Hf O Hf O O O O O Hf O O O O O Hf O O Hf O Hf O O O Hf O O Hf Hf O Tm Mg O Mg O O O O Tm", "tags": "110011000000110100011000011101011011011011000001000010111000010101010111122221121222212121222121212221222112111121121212212111122212111111112212111111111", "positions_angstrom": [[0.056, 5.052, 12.362], [3.47, 5.31, 10.642], [2.245, 6.961, 6.136], [9.739, 0.756, 5.35], [1.362, 0.91, 11.181], [6.441, 10.435, 10.605], [4.377, 3.445, 6.918], [8.325, 4.834, 6.698], [2.793, 5.748, 7.065], [3.972, 4.904, 6.285], [1.731, 2.239, 8.988], [9.006, 8.667, 5.677], [6.121, 9.629, 13.87], [5.038, 9.336, 12.694], [6.05, 4.673, 8.926], [7.545, 0.532, 11.656], [5.438, 9.182, 6.754], [8.047, 7.608, 6.474], [8.058, 1.578, 7.12], [3.154, 2.751, 11.193], [4.069, 7.896, 10.604], [2.16, 9.079, 7.887], [0.265, 2.458, 6.926], [9.608, 6.411, 8.709], [4.755, 3.789, 8.478], [6.902, 3.827, 9.987], [5.472, 6.76, 12.523], [0.14, 10.32, 11.267], [3.973, 8.956, 6.079], [8.62, 6.927, 12.764], [6.451, 1.424, 6.998], [7.885, 4.625, 12.241], [2.764, 4.666, 12.986], [10.213, 9.863, 7.557], [9.139, 5.726, 11.862], [0.942, 3.69, 14.403], [1.187, 9.284, 5.479], [5.667, 6.116, 9.499], [3.69, 4.166, 11.743], [9.506, 5.06, 7.811], [9.324, 6.026, 10.269], [1.247, 5.023, 13.502], [5.422, 9.258, 8.397], [1.712, 4.614, 7.536], [3.032, 2.526, 6.804], [6.487, 8.022, 6.348], [5.645, 2.652, 6.286], [4.118, 6.512, 9.777], [9.346, 2.083, 6.26], [3.34, 6.514, 8.377], [2.411, 8.58, 6.351], [6.914, 4.845, 7.545], [7.235, 2.109, 11.922], [8.411, 7.38, 8.083], [0.419, 9.393, 9.992], [9.118, 0.424, 11.205], [2.544, 1.579, 10.26], [0.404, 7.352, 8.48], [8.251, 6.157, 5.761], [1.647, 2.975, 7.559], [6.047, 0.08, 6.194], [4.411, 7.932, 12.213], [5.942, 1.275, 8.531], [6.781, 3.599, 11.571], [10.173, 9.781, 5.936], [5.327, 0.074, 9.413], [8.738, 3.546, 5.776], [3.8, 0.558, 9.873], [0.667, 8.96, 8.501], [5.276, 3.924, 12.107], [2.977, 7.883, 12.956], [5.368, 0.061, 14.962], [8.613, 1.717, 18.218], [1.556, 4.365, 21.045], [8.553, 4.359, 21.051], [-0.196, 0.223, 20.753], [-0.191, 6.948, 22.146], [8.273, 5.325, 17.164], [8.633, 9.45, 18.99], [6.807, 5.474, 20.766], [6.904, 6.425, 13.882], [6.807, 0.225, 20.76], [5.058, 5.805, 22.577], [-0.212, 2.945, 20.562], [3.305, 1.695, 22.146], [0.436, 1.835, 16.458], [1.554, 0.555, 22.563], [3.179, 3.914, 16.748], [5.053, 2.993, 22.531], [3.239, 1.347, 16.596], [1.564, 8.248, 22.509], [3.323, 8.197, 20.558], [-0.2, 1.697, 22.145], [7.372, 10.315, 13.091], [3.314, 6.95, 22.146], [1.136, 6.393, 14.367], [8.56, 8.246, 22.523], [6.486, 6.311, 17.555], [1.56, 5.808, 22.569], [1.548, 2.995, 22.512], [5.059, 9.61, 21.042], [-0.205, 8.292, 18.468], [8.556, 0.55, 22.571], [3.308, 0.225, 20.751], [5.064, 8.247, 22.521], [6.809, 2.751, 18.535], [4.894, -0.011, 16.871], [5.059, 4.359, 21.054], [4.98, 9.163, 18.791], [3.342, 2.664, 18.407], [1.599, 4.107, 18.903], [5.069, 5.091, 16.805], [5.05, 0.55, 22.569], [3.292, 9.264, 16.888], [5.192, 1.521, 18.233], [6.803, 1.696, 22.153], [6.891, 9.922, 17.011], [8.555, 9.609, 21.044], [1.614, 9.854, 15.057], [8.562, 5.803, 22.575], [3.313, 2.946, 20.565], [5.489, 5.48, 14.99], [3.311, 5.472, 20.761], [1.361, 8.384, 13.843], [3.725, 6.408, 17.536], [8.437, 4.188, 18.947], [8.428, 1.497, 15.312], [8.546, 2.993, 22.529], [6.801, 2.943, 20.568], [1.557, 9.614, 21.038], [-0.393, 4.253, 16.948], [-0.195, 5.471, 20.76], [3.16, 8.044, 18.448], [8.317, 5.23, 15.151], [1.593, 0.07, 16.94], [1.623, 1.577, 18.635], [1.575, 9.461, 18.86], [-0.259, 9.596, 16.892], [-0.012, 2.828, 18.369], [5.024, 4.014, 18.882], [-0.197, 8.196, 20.56], [6.811, 6.95, 22.153], [8.635, 0.326, 16.783], [6.813, 8.194, 20.563], [6.948, 8.223, 18.374], [1.914, 5.378, 17.415], [6.672, 8.257, 14.573], [2.16, 2.687, 15.536], [8.902, 7.098, 17.77], [0.298, 9.372, 12.552], [6.78, 3.774, 16.874], [1.319, 7.041, 18.132], [9.441, 3.303, 15.075]]}, "notes_on_the_results": {"known_limit": "Where our DFT code holds a lanthanide's 4f shell in the core, it uses pslibrary's PAW files with an added f projector. That projector was set by agreement with VASP, so a repeat in VASP isn't wholly independent. "}, "run_times": ["melt and quench of 2 cells with the learned potential PET-MAD, 64 runs (153 atoms): 1,889 to 3,567 s each on 4 vCPUs (AMD EPYC, Intel Xeon).", "r²SCAN relaxation in our DFT code, 128 runs (153 atoms): 100 to 646 s each on 16 vCPUs (AMD EPYC, Intel Xeon).", "HSE06 single point in our DFT code, 4 runs (153 atoms): 414 to 759 s each on 16 vCPUs (AMD EPYC)."]}